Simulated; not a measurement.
{"material": "AlN with In on 4.17% of the cation sites and Lu on 4.17% of the cation sites, stress-free", "series": ["AlN with 2 X on cation sites and 2 Lu on cation sites, in a cell of 48 formula units, stress-free: the element X changes", "AlN with 2 In on cation sites and 2 X on cation sites, in a cell of 48 formula units, stress-free: the element X changes", "AlN with n In on cation sites and n Lu on cation sites, in a cell of 48 formula units, stress-free: the number n changes"], "method": "Plane-wave PAW DFT in our DFT code, with static nuclei, in a neutral periodic cell of 48 formula units, Al44In2Lu2N48. Structures were searched with the learned potential PET-MAD, which also proposed the steps, and relaxed on r²SCAN+rVV10's forces at the k-point (¼, ¼, ¼). Values in r²SCAN, PBEsol and LDA are each relaxed again in that functional, on its own lattice, and HSE06's are single points on the r²SCAN+rVV10 structures. Energies, gaps and charges are taken on four k-points that include Γ, after a search for lower electronic states, which also tries spin in the main method, and in the others if the gap is narrow. A gap is between the last filled and the first empty level there, a defect's included. The smooth cutoff is centred at 570 eV, or 510 eV in HSE06. The cell's size and c/a are free, and it keeps its hexagonal shape. The cations are in one fixed quasi-random arrangement. Coordinations are Hoppe's effective ones, with their weighted bond lengths. The dopants' and vacancies' sites aren't searched again in the reversed state, so it can differ in energy. Uniform reversal is a climbing elastic band on which the columns of atoms along c are held in step. The atoms are otherwise free. A barrier is its top over the starting state. That top wasn't tested for a second unstable direction, so a lower way may lie beside it. The polarisation is half the charge that a reversal moves along c, by Berry phases. Those phases, and the images' and the reversed state's energies, are at (¼, ¼, ¼). The steepest slope is the field along c at which the band's own path would run downhill throughout. Nothing is relaxed in a field, so it only estimates the intrinsic coercive field. Real films switch by nuclei and moving walls, at lower fields. The free path holds no atoms, and its barrier depends on the cell's size. It was searched with PET-MAD, on which its way between the saddles rests. The other methods have only the saddle that is highest in the main one.", "known_errors": ["The checks against measurements give mean differences, for r²SCAN+rVV10 unless another method is named. Our marks were set beforehand. A value's is in brackets, and changes between compositions or stresses have to be within 50% of their size, with 80% going the right way.", "The polarisation, against the remanent one of AlScN, AlBN, AlYN, AlGdN, GaScN and ZnMgO films: 7% off on 15 values (mark 10%); the changes are 37% off; 6 of 6 go the right way. This met our marks.", "The steepest slope of a uniform reversal's energy against its polarisation, in stress-free cells, against alloy films' coercive fields: 4.0 times as large on 9 values (mark 50%). This missed our marks. In clamped AlScN it's 6 times. Films switch by nuclei and moving walls.", "That slope's relative changes, against those of coercive fields: the changes are 39% off; 12 of 14 go the right way. This met our marks.", "Barriers have no measured values. Other dopants weren't checked, nor the effects of vacancies.", "VASP's r²SCAN+rVV10 differs by 1% on 6 barriers (of 228 meV per formula unit on average).", "In undoped crystals, on 24 barriers (of 409 meV per formula unit on average), the differences from the RPA are 3% for r²SCAN+rVV10, 4% for r²SCAN, 8% for PBEsol, 4% for LDA and 2% for HSE06.", "The free path is searched twice, the second time harder, and the lower sound one is kept. ", "Our DFT code warns that the Berry phases' mesh is coarse, but 2×2×4 k-points changed 7 polarisations by 0.2% at most.", "Another quasi-random arrangement of the dopants changed 12 uniform barriers by 4% on average, and 19 meV per formula unit at most."], "starting_state": {"r²SCAN+rVV10": {"a_A": 3.147, "c_A": 5.023, "c_over_a": 1.596, "mean_u": 0.3826, "least_and_most_buckling_of_a_column_A": [0.45, 0.64], "volume_per_cation_site_A3": 21.54, "by_element": {"Al": {"coordination": 4.0, "bond_A": 1.896, "bader_charge_e": 2.5}, "In": {"coordination": 4.0, "bond_A": 2.112, "bader_charge_e": 1.54}, "Lu": {"coordination": 4.0, "bond_A": 2.132, "bader_charge_e": 1.94}, "N": {"coordination": 3.9, "bond_A": 1.904, "bader_charge_e": -2.44}}}, "gap_eV": {"r²SCAN+rVV10": 4.23, "HSE06": 5.0}}, "uniform_reversal": {"by the layered hexagonal structure": {"motion": "Each buckled layer flattens, and buckles the other way.", "barrier_meV_per_formula_unit": {"r²SCAN+rVV10": 234.5, "r²SCAN": 243.8, "PBEsol": 200.7, "LDA": 200.4, "HSE06": 233.4}, "polarisation_uC_per_cm2": {"r²SCAN+rVV10": 130.5, "r²SCAN": 130.2, "PBEsol": 129.5, "LDA": 131.7}, "steepest_slope_as_a_field_there_and_back_MV_per_cm": {"r²SCAN+rVV10": [30.9, 30.5], "r²SCAN": [31.6, 31.1], "PBEsol": [26.5, 26.6], "LDA": [27.1, 27.1]}, "reversed_state's_energy_meV_per_formula_unit": {"r²SCAN+rVV10": 2.1, "r²SCAN": 2.1, "PBEsol": 2.0, "LDA": 2.0}, "r²SCAN+rVV10": {"anions'_mean_travel_against_the_cations_A": 1.18, "effective_charge_of_an_anion_over_that_travel_e": -2.97, "images": {"charge_switched_uC_per_cm2": [0.0, 8.1, 21.1, 40.5, 68.5, 105.1, 148.1, 175.8, 204.2, 226.4, 241.9, 252.9, 260.9], "energy_meV_per_formula_unit": [0.0, 17.0, 69.2, 143.3, 210.5, 234.6, 233.8, 228.2, 188.3, 123.6, 62.2, 18.8, 2.1], "largest_force_left_eV_per_A": 0.05}}, "top": {"r²SCAN+rVV10": {"a_A": 3.318, "c_A": 4.278, "c_over_a": 1.29, "mean_u": 0.4788, "least_and_most_buckling_of_a_column_A": [0.07, 0.1], "volume_per_cation_site_A3": 20.39, "by_element": {"Al": {"coordination": 4.4, "bond_A": 1.94, "bader_charge_e": 2.52}, "In": {"coordination": 4.7, "bond_A": 2.139, "bader_charge_e": 1.64}, "Lu": {"coordination": 4.9, "bond_A": 2.16, "bader_charge_e": 1.93}, "N": {"coordination": 4.3, "bond_A": 1.95, "bader_charge_e": -2.46}}}, "gap_eV": {"r²SCAN+rVV10": 3.3, "HSE06": 4.05}}}}, "lowest_free_path_found": {"search": "PET-MAD relaxed 10 paths, towards 1 reversed state. The one that was kept, by its r²SCAN+rVV10 top, began as the route by the layered hexagonal structure, taken by single columns. It has 20 high summits in PET-MAD, of which r²SCAN+rVV10 refined 1.", "barrier_meV_per_formula_unit": {"r²SCAN+rVV10": 85.1, "r²SCAN": 81.8, "PBEsol": 83.0, "LDA": 86.5, "HSE06": 81.1}, "r²SCAN+rVV10": {"barrier_eV_per_cell": 4.08, "barrier_over_the_lowest_uniform_one": 0.36, "columns_at_the_top": {"under a fifth of the way": 13, "on their way": 1, "over four fifths of the way": 10}}, "top": {"r²SCAN+rVV10": {"a_A": 3.162, "c_A": 5.062, "c_over_a": 1.601, "mean_u": 0.4859, "least_and_most_buckling_of_a_column_A": [-0.64, 0.65], "volume_per_cation_site_A3": 21.92, "by_element": {"Al": {"coordination": 3.9, "bond_A": 1.89, "bader_charge_e": 2.5}, "In": {"coordination": 3.9, "bond_A": 2.108, "bader_charge_e": 1.56}, "Lu": {"coordination": 4.1, "bond_A": 2.153, "bader_charge_e": 1.95}, "N": {"coordination": 3.8, "bond_A": 1.898, "bader_charge_e": -2.44}}}, "gap_eV": {"r²SCAN+rVV10": 3.72, "HSE06": 4.45}}}, "changes": {"from": "AlN, stress-free", "the barrier to uniform reversal by the layered hexagonal structure, in meV per formula unit": {"r²SCAN+rVV10": 8.3, "r²SCAN": 9.0, "PBEsol": 6.2, "LDA": 6.3, "HSE06": 9.8, "methods_agree_on_the_sign": "yes"}, "the barrier on the lowest free path found, in meV per formula unit": {"r²SCAN+rVV10": -9.9, "r²SCAN": -9.6, "PBEsol": -9.5, "LDA": -9.5, "HSE06": -10.9, "methods_agree_on_the_sign": "yes"}, "the polarisation that reverses by the layered hexagonal structure, in μC/cm²": {"r²SCAN+rVV10": -4.5, "r²SCAN": -4.5, "PBEsol": -4.3, "LDA": -4.3, "methods_agree_on_the_sign": "yes"}}, "r²SCAN+rVV10_structure_at_the_top_by_the_layered_hexagonal_structure": {"cell_A": [[9.954, 0.0, 0.0], [0.0, 11.493, 0.0], [0.0, 0.0, 8.557]], "fractional_positions": {"Al": "0.9983 0.0024 0.9750; 0.1639 0.2498 0.9759; 0.0008 0.1663 0.2256; 0.1603 0.4153 0.2181; 0.9959 0.0011 0.4772; 0.1615 0.2508 0.4760; 0.9996 0.1668 0.7262; 0.1597 0.4160 0.7342; 0.9973 0.5008 0.9761; 0.1628 0.7503 0.9753; 0.0028 0.6667 0.2262; 0.1610 0.9160 0.2183; 0.9953 0.4989 0.4763; 0.1616 0.7526 0.4775; 0.0004 0.6653 0.7262; 0.1618 0.9167 0.7340; 0.3315 0.0005 0.9772; 0.5018 0.2444 0.9812; 0.3301 0.1694 0.2192; 0.5050 0.4095 0.2221; 0.5057 0.2434 0.4694; 0.3304 0.1661 0.7323; 0.3301 0.5021 0.9801; 0.4974 0.7536 0.9691; 0.3289 0.6742 0.2192; 0.5003 0.9206 0.2197; 0.5004 0.7544 0.4842; 0.3288 0.6735 0.7335; 0.5024 0.9195 0.7326; 0.6696 0.9996 0.9752; 0.8348 0.2483 0.9767; 0.6704 0.1635 0.2235; 0.8367 0.4110 0.2244; 0.6725 0.9991 0.4768; 0.8341 0.2482 0.4748; 0.6706 0.1622 0.7278; 0.8384 0.4134 0.7276; 0.6716 0.4966 0.9735; 0.8385 0.7527 0.9707; 0.8375 0.9201 0.2244; 0.6756 0.4965 0.4785; 0.8377 0.7527 0.4821; 0.6701 0.6690 0.7282; 0.8354 0.9178 0.7278", "In": "0.3306 0.0001 0.4745; 0.5005 0.4120 0.7266", "Lu": "0.3320 0.5015 0.4711; 0.6671 0.6679 0.2235", "N": "0.9991 0.0039 0.2120; 0.1635 0.2498 0.2110; 0.9998 0.1649 0.4676; 0.1482 0.4100 0.4600; 0.9998 0.0016 0.7184; 0.1658 0.2509 0.7192; 0.9994 0.1670 0.9627; 0.1628 0.4162 0.9706; 0.9965 0.5018 0.2128; 0.1632 0.7501 0.2117; 0.0000 0.6642 0.4690; 0.1483 0.9117 0.4606; 0.9989 0.4996 0.7177; 0.1632 0.7529 0.7192; 0.9997 0.6654 0.9619; 0.1629 0.9167 0.9694; 0.3305 0.0018 0.2045; 0.5016 0.2427 0.2141; 0.3309 0.1829 0.4610; 0.5194 0.4067 0.4526; 0.3297 0.9989 0.7301; 0.5015 0.2300 0.7138; 0.3315 0.1687 0.9683; 0.5001 0.4135 0.9776; 0.3323 0.5020 0.2063; 0.4847 0.7605 0.2083; 0.3320 0.6867 0.4650; 0.5158 0.9138 0.4651; 0.3169 0.5082 0.7290; 0.4987 0.7523 0.7226; 0.3309 0.6701 0.9660; 0.5015 0.9204 0.9646; 0.6695 0.9985 0.2118; 0.8361 0.2468 0.2159; 0.6712 0.1624 0.4624; 0.8360 0.4133 0.4653; 0.6699 0.9986 0.7185; 0.8331 0.2484 0.7142; 0.6698 0.1657 0.9673; 0.8363 0.4126 0.9647; 0.6715 0.4842 0.2105; 0.8513 0.7595 0.2138; 0.6671 0.6667 0.4794; 0.8347 0.9172 0.4670; 0.6828 0.5046 0.7182; 0.8370 0.7527 0.7166; 0.6684 0.6677 0.9555; 0.8348 0.9176 0.9635"}}, "run_times": ["one route's r²SCAN+rVV10 relaxations and elastic bands in our DFT code, with starts and steps from PET-MAD (96 atoms): 594 s on 8 vCPUs (AMD EPYC 9755).", "a search for paths with PET-MAD, and its r²SCAN+rVV10 saddles in our DFT code, 2 runs (96 atoms): 2,207 to 4,401 s each on 16 vCPUs (Intel Xeon 6975P-C).", "r²SCAN+rVV10 single points in our DFT code, with a search for lower electronic states and Bader charges (96 atoms): 409 s on 8 vCPUs (AMD EPYC 9755).", "the phases, bands and saddle relaxed again in r²SCAN, in our DFT code, with steps from PET-MAD (96 atoms): 310 s on 8 vCPUs (AMD EPYC 9755).", "r²SCAN single points in our DFT code, with a search for lower electronic states (96 atoms): 113 s on 8 vCPUs (AMD EPYC 9755).", "the phases, bands and saddle relaxed again in PBEsol, in our DFT code, with steps from PET-MAD (96 atoms): 332 s on 8 vCPUs (AMD EPYC 9755).", "PBEsol single points in our DFT code, with a search for lower electronic states (96 atoms): 70 s on 8 vCPUs (AMD EPYC 9755).", "the phases, bands and saddle relaxed again in LDA, in our DFT code, with steps from PET-MAD (96 atoms): 366 s on 8 vCPUs (AMD EPYC 9755).", "LDA single points in our DFT code, with a search for lower electronic states (96 atoms): 80 s on 8 vCPUs (AMD EPYC 9755).", "HSE06 single points in our DFT code, with a search for lower electronic states (96 atoms): 43 s on one H100.", "r²SCAN+rVV10 single points in our DFT code, with a search for lower electronic states and Berry phases (96 atoms): 143 s on 8 vCPUs (AMD EPYC 9755).", "r²SCAN single points in our DFT code, with a search for lower electronic states and Berry phases (96 atoms): 180 s on 8 vCPUs (AMD EPYC 9755).", "PBEsol single points in our DFT code, with a search for lower electronic states and Berry phases (96 atoms): 120 s on 8 vCPUs (AMD EPYC 9755).", "LDA single points in our DFT code, with a search for lower electronic states and Berry phases (96 atoms): 89 s on 8 vCPUs (AMD EPYC 9755)."]}